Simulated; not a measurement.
{"material": "amorphous Hf₅₅Al₄₅ oxide", "family": "amorphous high-κ oxides", "design": {"base": "Hf", "second": "Al", "second_percent": 45, "third": null, "third_percent": 0, "fourth": null, "fourth_percent": 0, "nitrogen": 0}, "nominal_atomic_percent": {"Al": 16.22, "Hf": 19.82, "O": 63.96}, "method": "One cell of this glass, which learned potentials quenched from the melt and DFT then relaxed. One cell's values scatter about the glass's. Springs kept the hot anions from pairing. So fast a quench leaves more disorder than a real glass has, and the composition may really crystallise or unmix. VASP then calculated the cells in r²SCAN+rVV10 at one k-point, without spin. A cell counts as relaxed if no force is over 0.15 eV/Å. A learned potential proposes how the ions follow a strain or a field, and directions in which it slides are pinned. That can leave one cell's modulus a fifth too high. The moduli are Voigt's averages, an upper bound. Neighbours are counted within 1.32 times the cation's usual distance to its three nearest anions, and their means are over the cations. The mean bond length averages each kind of bond's median. The formation energy is from the elements' crystals and molecules, whose runs had their own cutoff and k-meshes, with no correction. The electrons' responses are plain r²SCAN's. The spectrum is of independent electrons on a finer mesh, with the empty bands raised by HSE06's shift. Tauc's line is fitted where α is 30,000 to 200,000 per cm, and no gap is given where it ends well below the cells' lowest transitions. The index is at 633 nm, from ε∞ in a finite field, with that spectrum's dispersion.", "check_against_measurements": {"summary": "Against measurements on dense films and bulk glasses of oxides and oxynitrides, this method's mean error, and its root-mean-square error in a change, were: density 1% low and 5% (45 cases); Young's modulus 18% low and 21% (29 cases); index 1% high and 3% (34 cases); dielectric constant κ 3% low and 37% (76 cases); Tauc gap 13% low and 23% (31 cases, and 1 with no value). Over amorphous materials of all sorts, they were 1% high and 2% for 50 bond lengths, and 1% high and 13% for 53 coordination numbers. No formation energy or thermal conductivity was compared.", "properties": {"density": {"bar": "met", "least_change_taken_as_resolved": "12%"}, "Young's modulus": {"bar": "missed, with an error in a change of 21% (23% among films), against a bar of 11% and 64% for predicting no change", "least_change_taken_as_resolved": "26%"}, "refractive index": {"bar": "missed, with an error in a change of 4.1% among films, against a bar of 3.5% and 19% for predicting no change", "least_change_taken_as_resolved": "7%"}, "dielectric constant κ": {"bar": "missed, with an error in a change of 37% (45% among films), against a bar of 15% and 90% for predicting no change", "least_change_taken_as_resolved": "57%"}, "Tauc gap": {"bar": "missed, with an error in a change of 23%, against a bar of 9% and 39% for predicting no change", "least_change_taken_as_resolved": "26%"}, "mean bond length": {"bar": "missed, with an error in a change of 2.7% among films, against a bar of 2% and 22% for predicting no change", "least_change_taken_as_resolved": "4%"}, "mean coordination number": {"bar": "missed, with an error in a change of 13% (15% among films), against a bar of 10% and 69% for predicting no change", "least_change_taken_as_resolved": "17%"}}}, "atoms_in_the_cell": {"Al": 16, "Hf": 20, "O": 64}, "density_g_per_cm3": 7.228, "youngs_modulus_gpa": 150.858, "mean_coordination": 5.611, "mean_bond_length_angstrom": 1.997, "formation_energy_ev_per_atom": -3.509, "static_dielectric_constant": 14.603, "refractive_index": 1.946, "tauc_gap_ev": 5.617, "bulk_modulus_gpa": 140.649, "shear_modulus_gpa": 57.09, "electronic_dielectric_constant": 3.694, "hse06_gap_between_levels_at_gamma_ev": 5.346, "failures": [], "structure_from_the_learned_potential": {"cubic_cell_side_angstrom": 10.507, "positions_angstrom": {"Al": [[6.226, 1.442, 7.697], [4.062, 2.959, 8.583], [7.758, 2.81, 2.959], [6.172, 1.522, 4.963], [5.506, 6.835, 3.957], [1.419, 1.854, 9.572], [8.153, 7.13, 7.408], [3.588, 5.038, 3.107], [8.073, 0.387, 9.355], [6.532, 2.227, 0.308], [2.742, 4.594, 0.412], [6.561, 9.135, 5.781], [0.832, 4.781, 8.546], [3.438, 8.183, 5.092], [9.563, 7.846, 4.855], [5.825, 8.712, 8.812]], "Hf": [[6.154, 4.95, 9.271], [1.486, 7.528, 2.019], [6.7, 9.801, 1.919], [2.862, 0.021, 7.56], [9.813, 10.488, 1.277], [3.948, 5.361, 6.123], [1.762, 10.319, 3.724], [10.203, 9.186, 7.93], [1.08, 2.67, 2.282], [9.016, 7.155, 0.121], [3.8, 10.029, 0.368], [5.187, 6.871, 0.917], [9.504, 3.978, 0.181], [4.478, 1.851, 2.657], [9.765, 2.064, 7.352], [9.256, 0.299, 4.635], [3.025, 7.409, 8.813], [9.427, 5.253, 3.351], [7.484, 4.427, 5.884], [1.413, 3.253, 5.323]], "O": [[6.942, 6.386, 0.025], [8.421, 10.483, 2.767], [0.102, 3.12, 9.008], [2.138, 5.697, 9.376], [5.299, 0.825, 0.859], [9.281, 0.052, 6.813], [0.173, 9.335, 4.679], [5.787, 0.327, 3.446], [0.547, 4.097, 3.777], [3.238, 8.032, 0.429], [8.444, 8.858, 0.987], [0.964, 4.164, 0.886], [5.812, 5.657, 5.396], [6.216, 0.295, 6.216], [8.608, 6.273, 4.935], [9.35, 3.773, 6.435], [8.737, 8.029, 8.836], [9.854, 5.486, 9.333], [4.168, 1.566, 7.507], [2.284, 1.885, 3.953], [4.995, 2.607, 4.342], [3.698, 6.514, 4.326], [6.523, 10.394, 8.762], [7.54, 3.74, 10.297], [0.533, 1.592, 0.601], [5.225, 5.627, 2.615], [9.305, 3.124, 2.121], [2.824, 9.849, 5.651], [6.314, 2.746, 1.983], [0.411, 7.491, 0.373], [2.635, 0.526, 9.707], [0.001, 7.025, 3.402], [7.708, 4.306, 3.846], [3.215, 7.149, 6.736], [6.486, 2.81, 6.477], [4.568, 4.485, 7.843], [8.025, 1.798, 8.304], [3.078, 4.25, 4.707], [3.18, 3.441, 2.013], [5.685, 8.886, 0.21], [5.655, 2.614, 9.27], [7.415, 5.54, 7.678], [9.059, 5.591, 1.435], [0.893, 9.485, 1.912], [7.852, 0.994, 0.474], [2.704, 3.137, 9.664], [4.133, 9.3, 8.574], [2.627, 8.513, 3.493], [5.226, 8.333, 5.003], [1.164, 1.173, 7.852], [1.628, 8.828, 8.179], [3.108, 0.335, 2.106], [9.722, 7.651, 6.659], [0.116, 1.707, 5.495], [6.739, 8.208, 7.275], [8.099, 9.006, 4.899], [5.029, 7.002, 9.036], [7.858, 1.826, 4.436], [1.65, 4.359, 7.002], [2.688, 5.892, 1.811], [4.561, 4.994, 0.079], [0.091, 0.991, 3.056], [6.055, 7.95, 2.555], [9.735, 10.35, 9.56]]}}, "structure_relaxed_by_dft": {"cubic_cell_side_angstrom": 10.491, "positions_angstrom": {"Al": [[6.212, 1.435, 7.696], [4.053, 2.968, 8.564], [7.746, 2.798, 2.954], [6.158, 1.531, 4.975], [5.509, 6.811, 3.965], [1.412, 1.856, 9.549], [8.134, 7.116, 7.39], [3.583, 5.027, 3.104], [8.064, 0.37, 9.335], [6.519, 2.22, 0.306], [2.742, 4.587, 0.407], [6.551, 9.123, 5.768], [0.837, 4.78, 8.531], [3.434, 8.167, 5.083], [9.55, 7.83, 4.837], [5.816, 8.695, 8.806]], "Hf": [[6.154, 4.934, 9.253], [1.486, 7.524, 1.999], [6.699, 9.777, 1.92], [2.854, 0.023, 7.552], [9.803, 10.468, 1.266], [3.902, 5.345, 6.12], [1.771, 10.303, 3.728], [10.18, 9.163, 7.909], [1.089, 2.662, 2.284], [9.0, 7.124, 0.111], [3.786, 10.02, 0.373], [5.178, 6.855, 0.925], [9.5, 3.94, 0.184], [4.481, 1.852, 2.656], [9.743, 2.063, 7.337], [9.245, 0.304, 4.616], [3.012, 7.412, 8.81], [9.413, 5.24, 3.343], [7.465, 4.42, 5.865], [1.41, 3.237, 5.324]], "O": [[6.934, 6.37, 0.025], [8.408, 0.01, 2.75], [0.107, 3.122, 8.98], [2.14, 5.689, 9.371], [5.278, 0.833, 0.847], [9.256, 0.048, 6.805], [0.171, 9.315, 4.662], [5.781, 0.331, 3.442], [0.534, 4.072, 3.773], [3.232, 8.021, 0.448], [8.441, 8.832, 0.998], [0.972, 4.155, 0.883], [5.792, 5.63, 5.402], [6.199, 0.292, 6.213], [8.575, 6.271, 4.918], [9.358, 3.776, 6.408], [8.706, 8.025, 8.818], [9.839, 5.477, 9.318], [4.162, 1.566, 7.499], [2.285, 1.879, 3.973], [4.986, 2.619, 4.344], [3.693, 6.499, 4.331], [6.507, 10.374, 8.753], [7.533, 3.725, 10.284], [0.496, 1.617, 0.581], [5.217, 5.61, 2.619], [9.292, 3.112, 2.119], [2.821, 9.832, 5.64], [6.303, 2.746, 1.978], [0.413, 7.504, 0.344], [2.597, 0.514, 9.697], [0.005, 7.01, 3.397], [7.695, 4.297, 3.836], [3.206, 7.151, 6.733], [6.479, 2.8, 6.477], [4.57, 4.489, 7.83], [8.014, 1.792, 8.296], [3.047, 4.25, 4.68], [3.18, 3.433, 2.008], [5.681, 8.872, 0.221], [5.64, 2.611, 9.26], [7.414, 5.524, 7.666], [9.065, 5.572, 1.425], [0.899, 9.471, 1.91], [7.828, 0.977, 0.468], [2.699, 3.131, 9.65], [4.122, 9.296, 8.582], [2.639, 8.496, 3.472], [5.22, 8.319, 4.993], [1.179, 1.205, 7.814], [1.626, 8.825, 8.164], [3.086, 0.358, 2.102], [9.71, 7.628, 6.643], [0.103, 1.693, 5.476], [6.715, 8.187, 7.262], [8.086, 8.994, 4.881], [5.014, 7.002, 9.041], [7.843, 1.827, 4.442], [1.701, 4.365, 6.998], [2.682, 5.877, 1.808], [4.556, 4.982, 0.079], [0.106, 0.987, 3.043], [6.059, 7.927, 2.56], [9.73, 10.331, 9.54]]}}, "run_times": ["melt and quench on the learned potential PET-MAD-S 1.6, 4 runs (97 to 100 atoms): 4,028 to 4,944 s each on 4 vCPUs (AMD EPYC, Intel Xeon).", "r²SCAN+rVV10 relaxation in VASP, 6 runs (97 to 100 atoms): 232 to 399 s each on 16 vCPUs (AMD EPYC, Intel Xeon).", "r²SCAN response to a field in VASP, 4 runs (97 to 100 atoms): 766 to 1,595 s each on 16 vCPUs (AMD EPYC, Intel Xeon).", "r²SCAN+rVV10 force constants in VASP, 4 runs (97 to 100 atoms): 550 to 874 s each on 16 vCPUs (AMD EPYC, Intel Xeon).", "r²SCAN+rVV10 elastic constants in VASP, 6 runs (97 to 100 atoms): 650 to 1,843 s each on 16 vCPUs (AMD EPYC, Intel Xeon).", "HSE06 levels in VASP, 4 runs (97 to 100 atoms): 132 to 432 s each on 16 vCPUs (AMD EPYC, Intel Xeon).", "r²SCAN optical spectrum in VASP, 4 runs (97 to 100 atoms): 400 to 809 s each on 16 vCPUs (AMD EPYC, Intel Xeon).", "melt and quench on the learned potential PET-MAD-S 1.6 (with VASP's single points, to correct its pressure), 2 runs (97 to 100 atoms): 3,298 to 6,639 s each on 4 vCPUs (AMD EPYC, Intel Xeon)."]}